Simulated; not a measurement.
{"formula": "YMgRhAu", "space_group": "F-43m", "property": "Bader charges", "method": {"name": "r²SCAN, with Bader's analysis of the density", "program": "our DFT code", "known_error": "In our tests on over 100 crystals, our DFT code's and VASP's mean charges of an element differed by 0.01 e in the median, and by about 0.3 e at most, in perchlorates, where our DFT code's match a calculation with all the electrons."}, "notes": ["A Bader charge is not an oxidation state: in a salt it's usually smaller, and in an alloy it also counts how the atoms share the space.", "Our own script averages the atoms' charges, and gives any maximum of the density on a bond between two like atoms of a non-metal or metalloid to those atoms.", "Electrons between the atoms, as in an electride, count as an atom's unless the density has a maximum there.", "The values leave out spin–orbit coupling."], "structure": {"cell": {"a": 6.728}, "sites": [["Y", "4a", 0, 0, 0], ["Mg", "4b", 0.5, 0.5, 0.5], ["Rh", "4c", 0.25, 0.25, 0.25], ["Au", "4d", 0.75, 0.75, 0.75]], "relaxed_in": "r²SCAN", "starting_structure": "a calculated one from the Alexandria database"}, "values": {"mean_charges_e": {"Y": 1.71, "Mg": 1.57, "Rh": -1.58, "Au": -1.69}, "mean_basin_volumes_Å3": {"Y": 14.0, "Mg": 6.1, "Rh": 27.1, "Au": 28.9}}, "ground_state": {"method": "r²SCAN", "program": "our DFT code", "energy_above_hull_meV_per_atom": 78, "magnetic_order": "none"}, "run_times": {"this_property": ["Our DFT code, r²SCAN single point with Bader charges (4 atoms, 14×14×14 k-mesh): 13 s on 4 vCPUs (Intel Xeon)."]}}